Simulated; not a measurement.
{"formula": "KGa3I8", "space_group": "C2/m", "property": "orbital make-up of the electronic states", "method": {"name": "r²SCAN+rVV10, with Löwdin's projections of the states", "program": "our DFT code", "known_error": "In our tests on 61 crystals, our DFT code and VASP agreed within 0.05 eV on a centre and 1 point on a share nine times in ten, but another choice of orbitals often changes a share by 10 to 60% of itself, and typically moves a centre by 0.1 eV, or by 0.3 for an early metal's d and 0.7 for a metal's p."}, "notes": ["Our DFT code projects the states on free atoms' orbitals, made orthogonal by Löwdin's method, and our own script averages over energy, so counts and shares are approximate.", "A shell's centre is the mean energy of the middle 80% of its filled states, over all its element's atoms, and its marks are the means around their 10% and 90% points. Its count includes its share of the bonds, so a formally empty shell has one too.", "Energies are from the valence-band top, and states are counted down to −17 eV. A shell may have gaps between its marks, so its centre is a mean and needn't be a level. Weight in a distant band can pull a mark far out, and the centre too.", "The shares of the highest filled and the lowest empty state are means over any states that are degenerate with them. Those within 0.3 eV can differ, since a flatter band nearby can outweigh that state.", "The rest of the states lies in shells that aren't named, such as most elements' outer s, or in no orbital, as between the atoms. Most metals' empty p shells aren't projected on, so their neighbours' counts and shares take in part of that weight.", "These states are calculated without spin–orbit coupling, which would split I 5p.", "The remaining notes are on the crystal's structure and ground state.", "The gap of a halide in r²SCAN+rVV10 is typically 25 to 35% too narrow, by our tests."], "values": {"filled_shells": {"K 3p": {"electrons_per_atom": 6.0, "centre_eV": -13.61, "lower_mark_eV": -13.6, "upper_mark_eV": -13.6}, "Ga 4s": {"electrons_per_atom": 1.4, "centre_eV": -5.37, "lower_mark_eV": -11.3, "upper_mark_eV": -0.7}, "Ga 4p": {"electrons_per_atom": 1.5, "centre_eV": null, "lower_mark_eV": null, "upper_mark_eV": -1.9}, "I 5p": {"electrons_per_atom": 5.2, "centre_eV": -1.84, "lower_mark_eV": -3.9, "upper_mark_eV": -0.8}}, "shares_within_0.3_eV_of_the_valence_band_top_percent": {"I 5p": 71, "Ga 4s": 26, "Ga 4p": 1, "the rest": 2}, "shares_within_0.3_eV_of_the_conduction_band_bottom_percent": {"I 5p": 43, "Ga 4s": 36, "Ga 4p": 10, "the rest": 12}, "shares_of_the_highest_filled_state_percent": {"I 5p": 73, "Ga 4s": 26, "the rest": 2}, "shares_of_the_lowest_empty_state_percent": {"I 5p": 42, "Ga 4s": 36, "Ga 4p": 9, "the rest": 13}}, "structure": {"cell": {"a": 11.631, "b": 8.374, "c": 10.684, "beta": 94.32}, "sites": [["K", "2a", 0, 0, 0], ["Ga", "2c", 0, 0, 0.5], ["Ga", "4i", 0.4037, 0, 0.7369], ["I", "4i", 0.2773, 0, 0.5321], ["I", "4i", 0.3064, 0, 0.9429], ["I", "8j", 0.0356, 0.2517, 0.7375]], "relaxed_in": "r²SCAN+rVV10", "starting_structure": "a calculated one from the Alexandria database"}, "ground_state": {"method": "r²SCAN+rVV10", "program": "our DFT code", "energy_above_hull_meV_per_atom": 56, "magnetic_order": "none"}, "notes_on_the_results": {"notes": ["Part of Ga 4p lies far down, among the s bands, which pull its lower mark down to −12.1 eV, and can pull its centre too, which comes out at −5.08 eV, so neither is given as a value.", "The highest energy at which K 3p holds most of the states is −13.58 eV, and the next band begins 0.60 eV above that."]}, "run_times": {"this_property": ["Our DFT code, r²SCAN+rVV10 single point with density of states (12 atoms, 48 k-points, 384-point k-mesh for the density of states): 72 s on 16 vCPUs (Intel Xeon)."]}}